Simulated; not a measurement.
{"formula": "CaIrInSn", "space_group": "Cmc2_1", "property": "Bader charges", "method": {"name": "r²SCAN, with Bader's analysis of the density", "program": "our DFT code", "known_error": "In our tests on over 100 crystals, our DFT code's and VASP's mean charges of an element differed by 0.01 e in the median, and by about 0.3 e at most, in perchlorates, where our DFT code's match a calculation with all the electrons."}, "notes": ["A Bader charge is not an oxidation state: in a salt it's usually smaller, and in an alloy it also counts how the atoms share the space.", "Our own script averages the atoms' charges, and gives any maximum of the density on a bond between two like atoms of a non-metal or metalloid to those atoms.", "Electrons between the atoms, as in an electride, count as an atom's unless the density has a maximum there.", "The values leave out spin–orbit coupling."], "values": {"mean_charges_e": {"Ca": 1.39, "Ir": -1.61, "In": 0.16, "Sn": 0.05}, "mean_basin_volumes_Å3": {"Ca": 14.0, "Ir": 27.1, "In": 23.1, "Sn": 25.0}}, "structure": {"cell": {"a": 4.358, "b": 10.683, "c": 7.665}, "sites": [["Ca", "4a", 0, 0.0669, 0], ["Ir", "4a", 0, 0.2135, 0.495], ["In", "4a", 0, 0.3584, 0.1974], ["Sn", "4a", 0, 0.3484, 0.7967]], "relaxed_in": "r²SCAN", "starting_structure": "a calculated one from the Open Quantum Materials Database"}, "ground_state": {"method": "r²SCAN", "program": "our DFT code", "energy_above_hull_meV_per_atom": 0, "magnetic_order": "none"}, "run_times": {"this_property": ["Our DFT code, r²SCAN single point with Bader charges (8 atoms, 540 k-points): 42 s on 4 vCPUs (AMD EPYC)."]}}